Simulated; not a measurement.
{"formula": "PtP2O6", "space_group": "Pmna", "property": "point defect", "of": {"defect": "N on O's site", "site": ["O", "4g", 0.25, 0.3531, 0.25]}, "method": {"name": "r²SCAN supercell at one k-point, searched from several starting structures in PBEsol, relaxed in VASP, given its energies by single points in our DFT code, corrected for its size, and set against HSE06's band edges", "program": "VASP 6.6.1 for the supercells' structures, with our DFT code for their energies, our DFT code for the band edges and the permittivity, and pydefect 0.10.1 for the correction", "known_error": "Twenty-four acceptors' levels were 0.26 eV from measured ones on average, and mostly too deep, and localised holes were up to 0.8 eV too deep; formation energies were 0.5 eV off for Schottky and Frenkel pairs, nearly all in halides, and a like calculation of neutral oxygen vacancies was 0.8 eV off. All those tests but the oxygen vacancies' had VASP's energies for the supercells, and not our DFT code's. The cells weren't relaxed again in our DFT code, which would usually change the energies only slightly. A capture's relaxation and emission peak are more sensitive to that."}, "notes": ["Charges from +1 to −1 were calculated, in a supercell of 90 atoms whose images lie 9.7 Å apart. There, at one mean-value k-point, away from Γ, VASP relaxed nine defect structures with PBEsol, and then, with r²SCAN, the best at each charge that the defect held. A relaxation stops, often at its first step in the second functional, once it is predicted to gain under 4 meV more in the first or 8 meV in the second, and that gain is counted. One that runs out of steps may have up to 50 meV left. The size correction (after Kumagai and Oba) uses a static permittivity of 4.2 to 5.4 by axis. Of two sites it is on the one that is lowest at a charge of −1, by 0.86 eV in PBEsol. Its other charges were started only there, and on another site its levels may differ.", "N₂ and O₂ are taken as no richer than at 1000 K and 1 bar, and all else is at 0 K.", "Only the nearest neighbours are listed, so longer bonds may be left out. In such a compound of Pt, HSE06's gap may be too wide as well as too narrow, and the levels' depths err with it. The edges' error also passes into the formation energies of charged states, and of those with a shallow or localised carrier.", "The remaining notes are on the crystal's structure and ground state.", "In our tests on compounds of Rh, Ir, Pd, Pt or Au with oxygen or a halogen, the gap in r²SCAN was typically 30 to 50% narrower than HSE06's, which may itself be too wide.", "With spin–orbit coupling a gap in r²SCAN is usually too narrow, so it needn't be nearer the real one than the gap without."], "caution": "Some of these results are doubtful; see the notes after them.", "values": {"host_band_gap_eV": 4.39, "stable_charges": [0, -1], "further_charges_may_be_stable": true, "transition_levels": [{"charges": "0/-1", "above_valence_band_eV": 1.4, "below_conduction_band_eV": 2.99, "kind": "hole localised at the defect"}], "formation_energy_with_fermi_level_at_valence_band_top_eV": {"0": 3.21, "-1": 4.61}, "formation_energy_with_fermi_level_in_mid_gap_eV": 2.41, "growth_for_these_energies": {"favours_the_defect": "most", "chemical_potentials_from_elements_at_0_K_eV": {"N": -1.03, "O": -1.56}, "in_equilibrium_with": ["N₂ gas at 1000 K and 1 bar", "elemental Pt", "solid P₂O₅ from the Materials Project"]}, "unpaired_electrons": {"0": 1, "-1": 0}, "capture_of_a_carrier": {"charge_before": 0, "captures": "electron", "zero_phonon_line_eV": 2.99, "relaxation_energy_eV": 0.62, "mean_phonon_energy_meV": 115, "huang_rhys_factor": 5.4, "classical_barrier_to_nonradiative_capture_eV": 2.26, "emission_peak_if_radiative_eV": 2.37, "emission_width_at_300_K_eV": 0.64}}, "structure": {"cell": {"a": 12.47, "b": 4.584, "c": 4.286}, "sites": [["Pt", "2a", 0, 0, 0], ["P", "4f", 0.1723, 0.5, 0], ["O", "4g", 0.25, 0.3531, 0.25], ["O", "8i", 0.114, 0.264, 0.8277]], "relaxed_in": "r²SCAN", "starting_structure": "a guess, made by putting other elements into another crystal's structure, and relaxing or resizing it with learned potentials"}, "ground_state": {"method": "r²SCAN", "program": "our DFT code", "energy_above_hull_meV_per_atom": 0, "magnetic_order": "none"}, "notes_on_the_results": {"notes": ["Aligned by the mean electrostatic potential, HSE06's valence-band top lies 0.82 eV below r²SCAN's, and its conduction-band bottom 0.76 eV above r²SCAN's, whose gap is 2.81 eV with the supercell's settings. These values leave out spin–orbit coupling, which narrows the ground state's gap by 0.22 eV. Unless it is said below, a deep level stays put while those edges move, so its depth changes by that edge's shift.", "The formation energies and levels are from single points in our DFT code with r²SCAN, at the same k-point, on the structures that VASP relaxed: the perfect cell's and the defect's at charges of 0 and −1, and also as the trapped hole distorts it. The elements' energies are our DFT code's too, as the chemical potentials are. The structures, the spins, the orbitals that decide which states count and the relaxation that follows a capture are VASP's. So are r²SCAN's own gap and band edges above, and the energy by which the perfect crystal traps a carrier, which therefore compares only roughly with the energies here.", "At the level (0/−1) the hole is localised on a single Pt (one with 4 O neighbours). Its energy is taken from the orbital that it empties, in the distorted cell with that orbital filled, since r²SCAN would spread it out, and moves with the valence-band top from r²SCAN to HSE06. It isn't known whether the defect can turn positive, since no starting structure put a second hole into the first one's distortion.", "At a charge of −1, it has 2 P at 1.56 Å, where O had 2 P at 1.59 Å. At a charge of 0 the defect has the localised hole. 65% of its orbital is on one Pt, with 15% on one O nearby. The Pt's 4 bonds to O, of 1.99 to 2.03 Å, shorten by between 0.03 and 0.09 Å.", "At a charge of 0 the defect can capture an electron from the conduction-band bottom, which frees 2.99 eV. The atoms then move, by 1.2 amu^½ Å in mass-weighted distance, and give 0.62 eV to phonons, so the emission peaks at 2.37 eV. Of that relaxation, 0.19 eV is the correction for the cell's size, mostly for the ions' polarisation beyond it. The motion and its forces are only those within the cell. By the forces that set off that motion, the phonons' mean energy is 115 meV, and so the Huang–Rhys factor is 5.4. That makes the band 0.63 eV wide at half its height in the cold, and 0.64 eV at 300 K. The two states' parabolas cross 2.3 eV up, which is the classical barrier to capture without light. Any error in HSE06's gap passes into these energies. Stiff modes rule the phonons' mean energy, so the Huang–Rhys factor is a lower bound. The electron is taken from its band's edge, though by this method it first traps itself in this crystal, by 1.07 eV, which would lower the zero-phonon line by as much. In our tests in GaN, this method's emission peaks were 0.15 to 0.9 eV too low.", "By this method a hole also traps itself in the perfect crystal, by 0.35 eV, so no more than the rest of its depth binds it to the defect."]}, "run_times": {"this_property": ["Our DFT code, r²SCAN single point (18 atoms, 40 k-points): 14 s on 4 vCPUs (Intel Xeon).", "Our DFT code, HSE06 single point with band energies (18 atoms, 36 k-points, bands at 6 k-points): 83 s on 16 vCPUs (AMD EPYC).", "Our DFT code, r²SCAN single point with band energies (18 atoms, 96 k-points, bands at 4 k-points): 17 s on 4 vCPUs (Intel Xeon).", "Our DFT code, r²SCAN DFPT Γ-point phonons, permittivity and Born charges with their ground state (18 atoms, 40 k-points, further k-points of its own for the field's response): 38 s on 16 vCPUs (AMD EPYC).", "pydefect, finite-size charge corrections, 16 runs: 2 to 5 s each on 4 vCPUs (AMD EPYC), summing to 54 s.", "Our DFT code, r²SCAN single point, 4 runs (90 atoms, 1 k-point): from 81 s to 2.9 min (spin-polarised) on 4 vCPUs (Intel Xeon), summing to 7.2 min.", "Our DFT code, r²SCAN single point with band energies (18 atoms, 96 k-points, bands at 15 k-points): 64 s on 4 vCPUs (Intel Xeon).", "Its runs, timed or not, include those on the perfect crystal, and any on an element, but not those behind its hull of competing phases."]}}